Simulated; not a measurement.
{"formula": "Mg3SiO4F2", "space_group": "Pnma", "property": "band gap under pressure", "method": {"name": "r²SCAN, from cells of slightly less and more volume with the shape and atoms relaxed, at 0 K", "program": "dft", "known_error": "In our tests of r²SCAN on nine mostly stiff crystals without moments, the gap's dE/d ln V was on average 1.0 eV from the measured one and its dE/dP 7 meV per GPa, though a soft crystal's error per GPa can be many times that."}, "notes": ["The remaining notes are on the crystal's structure and ground state.", "The gap in r²SCAN is typically 20 to 30% too narrow, by our tests."], "values": {"gap_slope_with_pressure_meV_per_GPa": 61.9, "gap_slope_with_log_volume_eV": -7.53, "least_direct_gap_slope_with_log_volume_eV": -7.53, "hydrostatic_bulk_modulus_GPa": 122}, "structure": {"cell": {"a": 10.248, "b": 8.718, "c": 4.707}, "sites": [["Mg", "4c", 0.0933, 0.25, 0.0065], ["Mg", "8d", 0.1328, 0.5698, 0.51], ["Si", "4c", 0.2802, 0.25, 0.5806], ["O", "4c", 0.279, 0.25, 0.2378], ["O", "4c", 0.4261, 0.25, 0.7226], ["O", "8d", 0.2086, 0.103, 0.7325], ["F", "8d", 0.0331, 0.0846, 0.2732]], "relaxed_in": "r²SCAN", "starting_structure": "a measured one from the Crystallography Open Database"}, "ground_state": {"method": "r²SCAN", "program": "dft", "energy_above_hull_meV_per_atom": 0, "band_gap_eV": 6.12, "magnetic_order": "none"}, "notes_on_the_results": {"notes": ["With 2% less and more volume (steps of 0.02 in ln V), and the shape and atoms relaxed, the pressure changes by +2.53 and −2.33 GPa, which is a bulk modulus of 122 GPa. Each 1% of volume changes a by 0.37%, b by 0.36% and c by 0.27%.", "The r²SCAN gap changes by +151 meV when squeezed and by −150 meV when stretched, so dE/d ln V is −7.53 eV and dE/dP is 61.9 meV per GPa.", "The gap stays direct, so the least direct gap has nearly the same slope."]}, "run_times": {"this_property": ["r²SCAN relaxation in a fixed cell, 6 runs (40 atoms, 96 k-points): from 22 s (2 steps) to 45 s (5 steps) on 16 vCPUs (AMD EPYC), summing to 3.2 min.", "r²SCAN single point with band energies, 3 runs (40 atoms, 24 k-points, bands at 52 k-points): 17 to 24 s each on 16 vCPUs (AMD EPYC), summing to 58 s.", "Together these used 67 vCPU-minutes."]}}